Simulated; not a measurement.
{"formula": "PdAu3Zn4", "space_group": "Pmma", "property": "electric field gradients and quadrupole couplings", "method": {"name": "r²SCAN", "program": "dft", "known_error": "In our tests on 74 crystals, 83 quadrupole couplings of various elements lay typically 10% from the measured ones, and within 25% four times in five, though small ones can be far off."}, "notes": ["Spin–orbit coupling is left out, which can move the gradients at and beside Au. In our tests it moved some heavy elements' by next to nothing, and Bi's in Bi₂Se₃ by over half."], "caution": "Some of these results are doubtful; see the notes after them.", "structure": {"cell": {"a": 8.911, "b": 6.092, "c": 4.473}, "sites": [["Pd", "2a", 0, 0, 0], ["Au", "2b", 0, 0.5, 0], ["Au", "2e", 0.25, 0, 0.4709], ["Au", "2f", 0.25, 0.5, 0.4739], ["Zn", "4h", 0, 0.2429, 0.5], ["Zn", "4k", 0.25, 0.2428, 0.9721]], "relaxed_in": "r²SCAN", "starting_structure": "a calculated one from the Alexandria database"}, "values": {"sites": null}, "ground_state": {"method": "r²SCAN", "program": "dft", "energy_above_hull_meV_per_atom": 7, "magnetic_order": "none"}, "notes_on_the_results": {"notes": ["The gradients are for atoms at rest. Vzz is the tensor's principal value of largest size, in 10²¹ V/m², and η its asymmetry. C_Q is the size of eQVzz/h, for ¹⁹⁷Au, which has spin 3/2 and Q = +547 mb (Stone, IAEA, INDC(NDS)-0833, 2021). A site's number counts its element's sites in the structure's order. None is given as a value, since a gradient at Au didn't settle.", "At Au1, Vzz = −9.97 along b (towards a neighbouring Pd) and η = 0.65, so ¹⁹⁷Au has C_Q = 132 MHz and its NQR line at 70.5 MHz. A coarser mesh of k-points changes it by 6%.", "The gradient at Au2 didn't settle, since its Vzz of about +3.21 changes by 0.92 on a coarser mesh of k-points.", "The gradient at Au3 didn't settle, since its Vzz of about −1.92 changes by 0.84 on a coarser mesh of k-points.", "By Löwdin's projections, Au1's d orbitals hold 9.78 electrons, and dxy + dx²−y² − (dxz + dyz)/2 − dz² is +0.01, with z along the axis of Vzz. These counts move charge from anions to cations, so they compare only between sites with like neighbours, and to about 0.03 electron. A positive imbalance makes Vzz more positive, but uneven p orbitals, which aren't counted, often outweigh it.", "Vzz at other sites: Pd +1.88, Zn1 −0.47, Zn2 −0.51 (with η = 0.97, so of unsure sign). Vzz at Zn1 is unsure, since it changes much with the k-points.", "At another element's site that isn't called unsure, a coarser mesh of k-points may change the gradient by up to a quarter, or by 0.04 × 10²¹ V/m² where it is small."]}, "run_times": {"this_property": ["r²SCAN single point with electric field gradients, 2 runs (16 atoms, 800 eV cutoff): 22 s (378 k-points) and 2.5 min (800 k-points) on 16 vCPUs.", "r²SCAN single point (16 atoms, 378 k-points): 37 s on 16 vCPUs (Intel Xeon).", "Together these used 56 vCPU-minutes."]}}